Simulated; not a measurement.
{"formula": "NbRu3Al2", "space_group": "P4/mmm", "property": "Mössbauer parameters", "of": {"nucleus": "99Ru"}, "method": {"name": "r²SCAN", "program": "dft", "known_error": "In our tests its isomer shifts missed 11 measured ones by 0.06 mm/s on average, of a range of 1.9."}, "notes": ["The parameters are for atoms at rest. Velocities are for the γ ray of 89.4 keV. The coupling is eQVzz, for the excited level's tabulated quadrupole moment Q of +231 mb (Stone, IAEA, INDC(NDS)-0833, 2021). A site's number counts its element's sites in the structure's order.", "The isomer shift is against Ru metal, from the density at the nucleus by a straight line that is fitted to the measured shifts of 11 sites. Four of those are complex ions, which we calculated in salts of our own choice. We haven't compared this nucleus's calculated couplings with measured ones."], "values": {"sites": {"Ru1": {"isomer_shift_mm_per_s": -0.45, "quadrupole_coupling_mm_per_s": -0.21, "Vzz_1e21_V_per_m2": -2.67, "asymmetry": 0, "Vzz_axis": "along c"}, "Ru2": {"isomer_shift_mm_per_s": -0.19, "quadrupole_coupling_mm_per_s": -0.35, "Vzz_1e21_V_per_m2": -4.57, "asymmetry": 0, "Vzz_axis": "along c (towards a neighbouring Ru)"}}, "mean_isomer_shift_mm_per_s": -0.27}, "structure": {"cell": {"a": 3.075, "c": 9.008}, "sites": [["Nb", "1a", 0, 0, 0], ["Ru", "1d", 0.5, 0.5, 0.5], ["Ru", "2h", 0.5, 0.5, 0.1707], ["Al", "2g", 0, 0, 0.3442]], "relaxed_in": "r²SCAN", "starting_structure": "a calculated one from the Alexandria database"}, "ground_state": {"method": "r²SCAN", "program": "dft", "energy_above_hull_meV_per_atom": 63, "magnetic_order": "none"}, "notes_on_the_results": {"notes": ["At Ru1, a coarser mesh of k-points changes the quadrupole coupling by 0.01 mm/s.", "By Löwdin's projections, Ru1's d orbitals hold 7.65 electrons, and dxy + dx²−y² − (dxz + dyz)/2 − dz² is 0.00, with z along the axis of Vzz; Ru2's d orbitals hold 7.42 electrons, and dxy + dx²−y² − (dxz + dyz)/2 − dz² is −0.06, with z along the axis of Vzz. These counts move charge from anions to cations, so they compare only between sites with like neighbours, and to about 0.03 electron. A positive imbalance makes Vzz more positive, but uneven p orbitals, which aren't counted, often outweigh it."]}, "run_times": {"this_property": ["r²SCAN single point with electric field gradients (6 atoms, 4,704 k-points): 10 s on 16 vCPUs (AMD EPYC).", "r²SCAN single point with electric field gradients (6 atoms, 2,250 k-points): 16 s on 4 vCPUs (AMD EPYC).", "r²SCAN single point (6 atoms, 1,014 k-points): 10 s on 4 vCPUs (AMD EPYC).", "Together these used 4.4 vCPU-minutes."]}}